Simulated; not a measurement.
{"formula": "Y2SnAs", "space_group": "Cmcm", "property": "electric field gradients and quadrupole couplings", "method": {"name": "r²SCAN+rVV10", "program": "dft", "known_error": "In our tests on 74 crystals, 83 quadrupole couplings of various elements lay typically 10% from the measured ones, and within 25% four times in five, though small ones can be far off."}, "notes": ["The gradients are for atoms at rest. Vzz is the tensor's principal value of largest size. A coupling is the size of eQVzz/h, for the isotope's tabulated quadrupole moment Q (Stone, IAEA, INDC(NDS)-0833, 2021). A site's number counts its element's sites in the structure's order.", "Spin–orbit coupling is left out, which can move the gradients at and beside Sn. In our tests it moved some heavy elements' by next to nothing, and Bi's in Bi₂Se₃ by over half."], "caution": "Some of these results are doubtful; see the notes after them.", "values": {"sites": {"Y1": {"Vzz_1e21_V_per_m2": -1.11, "asymmetry": 0.34}, "Y2": {"Vzz_1e21_V_per_m2": -0.79, "asymmetry": 0.03}, "Sn": {"Vzz_1e21_V_per_m2": -17.0, "asymmetry": 0.59}, "As": {"Vzz_1e21_V_per_m2": -6.15, "asymmetry": 0.06, "Vzz_axis": "along b (towards a neighbouring Y)", "isotope": "75As", "quadrupole_coupling_size_MHz": 46.3, "highest_NQR_line_MHz": 23.1}}}, "structure": {"cell": {"a": 4.309, "b": 23.023, "c": 4.191}, "sites": [["Y", "4c", 0, 0.0677, 0.25], ["Y", "4c", 0, 0.3115, 0.25], ["Sn", "4c", 0, 0.4532, 0.25], ["As", "4c", 0, 0.1887, 0.25]], "relaxed_in": "r²SCAN+rVV10", "starting_structure": "a calculated one from the Alexandria database"}, "ground_state": {"method": "r²SCAN+rVV10", "program": "dft", "energy_above_hull_meV_per_atom": 32, "magnetic_order": "none"}, "notes_on_the_results": {"notes": ["By Löwdin's projections, As's p orbital along the axis of Vzz holds 1.37 electrons, and the two across it 1.35 each on average. These counts move charge from anions to cations, so they compare only between sites with like neighbours, and to about 0.03 electron. In our tests an imbalance of under 0.2 electron followed the gradient poorly.", "At Y1, Y2 and Sn, a coarser mesh of k-points may change the gradient by up to a quarter, or by 0.04 × 10²¹ V/m² where it is small."]}, "run_times": {"this_property": ["r²SCAN+rVV10 single point with electric field gradients, 2 runs (8 atoms): 12 s (880 k-points) and 17 s (1,920 k-points) on 16 vCPUs (AMD EPYC).", "r²SCAN+rVV10 single point (8 atoms, 480 k-points): 14 s on 16 vCPUs (AMD EPYC).", "Together these used 11 vCPU-minutes."]}}